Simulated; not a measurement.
{"series": "Loss of Me from GaMeₙ(OH)₃₋ₙ as a radical, in the gas", "what_changes": "the number of Me ligands, n", "about": "These values are gathered from the members' own records, and the series may have further members that aren't given here. A pair of members is compared in the methods that have both. The methods disagree on it if two put it in opposite orders, each by more than any stated margin, and it's otherwise too close to tell if one is within that margin. Signs are counted likewise. A percentage is null where the mean size is within the margin. Agreement between methods doesn't show that they're right.", "quantities": [{"quantity": "the reaction's enthalpy at 298 K, in kJ/mol", "methods_and_checks": ["Single points, in Gaussian bases, on PBE0-D3(BJ) structures, with shared vibrational and spin–orbit terms. CCSD(T) is in a triple-zeta basis, with MP2's correction to quadruple zeta. A member may never have been made. The check that follows covers only the members that are marked as within it. On 36 measured main-group bond enthalpies (nearly all to H, halogens or alkyls, and none of them to Ga or In), ωB97M-V is off by a mean of 10 kJ/mol (3.1%), and passes the marks that were set beforehand."], "members": [{"member": "GaMe(OH)2", "ωB97M-V": 318.2, "PBE0-D3(BJ)": 308.2, "r²SCAN-D4": 290.7, "ωB97M(2)": 322.0, "CCSD(T)": 323.4}, {"member": "GaMe2(OH)", "ωB97M-V": 311.4, "PBE0-D3(BJ)": 301.7, "r²SCAN-D4": 285.6, "ωB97M(2)": 315.7, "CCSD(T)": 314.9}, {"member": "GaMe3", "ωB97M-V": 317.3, "PBE0-D3(BJ)": 307.4, "r²SCAN-D4": 292.7, "ωB97M(2)": 321.5, "CCSD(T)": 319.2}], "agreement": {"margin": 4.0, "all methods": {"on_each_member's_sign": {"agree": 3, "disagree": 0}, "on_each_pair's_order": {"agree": 2, "disagree": 0, "too_close_to_tell": 1}}, "PBE0-D3(BJ) against ωB97M-V": {"on_each_member's_sign": {"agree": 3, "disagree": 0}, "on_each_pair's_order": {"agree": 2, "disagree": 0, "too_close_to_tell": 1}, "mean_difference": -9.87, "mean_absolute_difference_as_percent_of_the_mean_size": 3.1, "mean_absolute_difference_in_changes_between_members_as_percent_of_their_mean_size": 4.4}, "r²SCAN-D4 against ωB97M-V": {"on_each_member's_sign": {"agree": 3, "disagree": 0}, "on_each_pair's_order": {"agree": 2, "disagree": 0, "too_close_to_tell": 1}, "mean_difference": -26.0, "mean_absolute_difference_as_percent_of_the_mean_size": 8.2, "mean_absolute_difference_in_changes_between_members_as_percent_of_their_mean_size": 42.6}, "ωB97M(2) against ωB97M-V": {"on_each_member's_sign": {"agree": 3, "disagree": 0}, "on_each_pair's_order": {"agree": 2, "disagree": 0, "too_close_to_tell": 1}, "mean_difference": 4.1, "mean_absolute_difference_as_percent_of_the_mean_size": 1.3, "mean_absolute_difference_in_changes_between_members_as_percent_of_their_mean_size": 7.4}, "CCSD(T) against ωB97M-V": {"on_each_member's_sign": {"agree": 3, "disagree": 0}, "on_each_pair's_order": {"agree": 2, "disagree": 0, "too_close_to_tell": 1}, "mean_difference": 3.53, "mean_absolute_difference_as_percent_of_the_mean_size": 1.1, "mean_absolute_difference_in_changes_between_members_as_percent_of_their_mean_size": 48.5}}}, {"quantity": "the length of the bond that breaks, in Å", "methods_and_checks": ["Relaxed in PBE0-D3(BJ), in the DFT code. On 33 measured gas-phase bond lengths, PBE0-D3(BJ) is off by a mean of 0.009 Å (0.5%), and passes the marks that were set beforehand."], "members": [{"member": "GaMe(OH)2", "PBE0-D3(BJ)": 1.934}, {"member": "GaMe2(OH)", "PBE0-D3(BJ)": 1.954}, {"member": "GaMe3", "PBE0-D3(BJ)": 1.965}]}]}